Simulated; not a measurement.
{"formula": "MnFe2AlC", "space_group": "C2/m", "property": "orbital make-up of the electronic states", "method": {"name": "r²SCAN, with Löwdin's projections of the states", "program": "our DFT code", "known_error": "In our tests on 61 crystals, our DFT code and VASP agreed within 0.05 eV on a centre and 1 point on a share nine times in ten, but another choice of orbitals often changes a share by 10 to 60% of itself, and typically moves a centre by 0.1 eV, or by 0.3 for an early metal's d and 0.7 for a metal's p."}, "notes": ["Our DFT code projects the states on free atoms' orbitals, made orthogonal by Löwdin's method, and our own script averages over energy, so counts and shares are approximate.", "A shell's centre is the mean energy of the middle 80% of its filled states, over all its element's atoms, and its marks are the means around their 10% and 90% points. Its count includes its share of the bonds, so a formally empty shell has one too.", "Energies are from the Fermi level, and states are counted down to −12 eV, or −17 for Al 3p and C 2p. A shell may have gaps between its marks, so its centre is a mean and needn't be a level. Weight in a distant band can pull a mark far out, and the centre too.", "Densities of states are of both spins, and are converged to about 5%, except beside narrow peaks and in dips. Those at the Fermi level are averaged over about 0.1 eV, so beside a steep edge they take in its tail.", "The rest of the states lies in shells that aren't named, such as most elements' outer s, or in no orbital, as between the atoms. Most metals' empty p shells aren't projected on, so their neighbours' counts and shares take in part of that weight.", "The remaining notes are on the crystal's structure and ground state.", "r²SCAN puts the magnetic metals Cr, Fe and Co too low in energy beside many of their compounds, so one that has been made can seem unstable, most of all where that element is among its competing phases.", "r²SCAN can give a metal moments that are too large, or that the real one lacks, and can choose the wrong order."], "caution": "The crystal's structure or ground state is in some doubt; see the notes after the results.", "structure": {"cell": {"a": 5.59, "b": 5.281, "c": 3.909, "beta": 92.58}, "sites": [["Mn", "2a", 0, 0, 0], ["Fe", "4f", 0.25, 0.25, 0.5], ["Al", "2b", 0, 0.5, 0], ["C", "2c", 0, 0, 0.5]], "relaxed_in": "r²SCAN", "starting_structure": "a calculated one from the Open Quantum Materials Database"}, "values": {"filled_shells": {"Mn 3d": {"electrons_per_atom": 5.7, "centre_eV": -2.6, "lower_mark_eV": -5.2, "upper_mark_eV": -0.7}, "Fe 3d": {"electrons_per_atom": 6.6, "centre_eV": -2.86, "lower_mark_eV": -5.4, "upper_mark_eV": -0.8}, "Al 3p": {"electrons_per_atom": 2.6, "centre_eV": -3.5, "lower_mark_eV": -6.9, "upper_mark_eV": -1.0}, "C 2p": {"electrons_per_atom": 3.6, "centre_eV": -5.26, "lower_mark_eV": -7.4, "upper_mark_eV": -2.2}}, "states_at_the_fermi_level_per_eV_per_atom": 0.32, "mean_states_per_eV_per_atom_in_ranges_from_the_fermi_level": {"−1.5 to 0 eV": 0.77, "−0.3 to 0 eV": 0.35, "0 to 0.3 eV": 0.37, "0 to 1.5 eV": 0.57}, "shares_at_the_fermi_level_percent": {"Fe 3d": 54, "Mn 3d": 27, "Al 3p": 8, "C 2p": 3, "the rest": 7}, "states_at_the_fermi_level_per_eV_per_atom_of_its_element": {"Mn 3d": 0.43, "Fe 3d": 0.43, "Al 3p": 0.13, "C 2p": 0.054}}, "ground_state": {"method": "r²SCAN", "program": "our DFT code", "energy_above_hull_meV_per_atom": 77, "magnetic_order": "antiferromagnetic"}, "notes_on_the_results": {"notes": ["Within 1.5 eV of the Fermi level the density of states, per eV and atom and averaged over about 0.1 eV, is highest (1.12) at −1.35 eV. It stays above half of that from −1.53 to −0.38 eV, which reaches beyond those 1.5 eV. Within 1.5 eV of the Fermi level it is lowest (0.31) at −0.05 eV.", "The remaining notes are on the crystal's structure and ground state.", "The crystal's relaxation began in space group P4/mmm with 5 atoms in the primitive cell, and didn't keep that symmetry.", "Against the structure on which the magnetic orders were first compared, the lowest one's relaxation strains the crystal by up to 5.1%."]}, "run_times": {"this_property": ["Our DFT code, r²SCAN single point with density of states (10 atoms, 8×8×8 k-mesh, 15×15×15 k-mesh for the density of states, spin-polarised): 99 s on 16 vCPUs (AMD EPYC)."]}}